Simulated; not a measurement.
{"formula": "Cr2FeIr6", "space_group": "Fmmm", "property": "Bader charges", "method": {"name": "r²SCAN, with Bader's analysis of the density", "program": "our DFT code", "known_error": "In our tests on over 100 crystals, our DFT code's and VASP's mean charges of an element differed by 0.01 e in the median, and by about 0.3 e at most, in perchlorates, where our DFT code's match a calculation with all the electrons."}, "notes": ["A Bader charge is not an oxidation state: in a salt it's usually smaller, and in an alloy it also counts how the atoms share the space.", "Our own script averages the atoms' charges, and gives any maximum of the density on a bond between two like atoms of a non-metal or metalloid to those atoms.", "Electrons between the atoms, as in an electride, count as an atom's unless the density has a maximum there.", "The values leave out spin–orbit coupling.", "The remaining notes are on the crystal's structure and ground state.", "r²SCAN puts the magnetic metals Cr, Fe and Co too low in energy beside many of their compounds, so one that has been made can seem unstable, most of all where that element is among its competing phases.", "r²SCAN can give a metal moments that are too large, or that the real one lacks, and can choose the wrong order."], "structure": {"cell": {"a": 3.813, "b": 11.241, "c": 11.446}, "sites": [["Cr", "8i", 0, 0, 0.3346], ["Fe", "4a", 0, 0, 0], ["Ir", "8h", 0, 0.3371, 0], ["Ir", "16m", 0, 0.1624, 0.1677]], "relaxed_in": "r²SCAN", "starting_structure": "a calculated one from the Alexandria database"}, "values": {"mean_charges_e": {"Cr": 1.02, "Fe": 0.64, "Ir": -0.45}, "mean_basin_volumes_Å3": {"Cr": 9.1, "Fe": 9.8, "Ir": 15.8}}, "ground_state": {"method": "r²SCAN", "program": "our DFT code", "energy_above_hull_meV_per_atom": 81, "magnetic_order": "antiferromagnetic"}, "run_times": {"this_property": ["Our DFT code, r²SCAN single point with Bader charges (18 atoms, 324 k-points, spin-polarised): 69 s on 16 vCPUs (AMD EPYC)."]}}